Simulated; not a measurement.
{"formula": "CsBSe3", "space_group": "P2_1/c", "property": "orbital make-up of the electronic states", "method": {"name": "r²SCAN+rVV10, with Löwdin's projections of the states", "program": "our DFT code", "known_error": "In our tests on 61 crystals, our DFT code and VASP agreed within 0.05 eV on a centre and 1 point on a share nine times in ten, but another choice of orbitals often changes a share by 10 to 60% of itself, and typically moves a centre by 0.1 eV, or by 0.3 for an early metal's d and 0.7 for a metal's p."}, "notes": ["Our DFT code projects the states on free atoms' orbitals, made orthogonal by Löwdin's method, and our own script averages over energy, so counts and shares are approximate.", "A shell's centre is the mean energy of the middle 80% of its filled states, over all its element's atoms, and its marks are the means around their 10% and 90% points. Its count includes its share of the bonds, so a formally empty shell has one too.", "Energies are from the valence-band top, and states are counted down to −17 eV. A shell may have gaps between its marks, so its centre is a mean and needn't be a level. Weight in a distant band can pull a mark far out, and the centre too.", "The shares of the highest filled and the lowest empty state are means over any states that are degenerate with them. Those within 0.3 eV can differ, since a flatter band nearby can outweigh that state.", "The rest of the states lies in shells that aren't named, such as most elements' outer s, or in no orbital, as between the atoms. Most metals' empty p shells aren't projected on, so their neighbours' counts and shares take in part of that weight.", "The empty d shell of Cs isn't projected on, so the other atoms' shares take in part of that weight.", "These states are calculated without spin–orbit coupling, which would split Cs 5p and Se 4p.", "The remaining notes are on the crystal's structure and ground state.", "The gap in r²SCAN+rVV10 is typically 20 to 30% too narrow, by our tests."], "values": {"filled_shells": {"Cs 5p": {"electrons_per_atom": 6.0, "centre_eV": -8.37, "lower_mark_eV": -8.5, "upper_mark_eV": -8.1}, "B 2p": {"electrons_per_atom": 2.3, "centre_eV": null, "lower_mark_eV": null, "upper_mark_eV": -2.2}, "Se 4p": {"electrons_per_atom": 4.3, "centre_eV": -2.8, "lower_mark_eV": -6.5, "upper_mark_eV": -0.5}}, "shares_within_0.3_eV_of_the_valence_band_top_percent": {"Se 4p": 95, "B 2p": 1, "the rest": 3}, "shares_within_0.3_eV_of_the_conduction_band_bottom_percent": {"Se 4p": 80, "B 2p": 2, "the rest": 18}, "shares_of_the_highest_filled_state_percent": {"Se 4p": 97, "B 2p": 1, "the rest": 2}, "shares_of_the_lowest_empty_state_percent": {"Se 4p": 71, "B 2p": 4, "the rest": 25}}, "structure": {"cell": {"a": 7.515, "b": 12.747, "c": 6.162, "beta": 107.02}, "sites": [["Cs", "4e", 0.241, 0.0768, 0.2879], ["B", "4e", 0.2011, 0.7297, 0.1542], ["Se", "4e", 0.0437, 0.6935, 0.8315], ["Se", "4e", 0.2959, 0.5923, 0.3189], ["Se", "4e", 0.4382, 0.6824, 0.6622]], "relaxed_in": "r²SCAN+rVV10", "starting_structure": "a measured one from the Crystallography Open Database"}, "ground_state": {"method": "r²SCAN+rVV10", "program": "our DFT code", "energy_above_hull_meV_per_atom": 0, "magnetic_order": "none"}, "notes_on_the_results": {"notes": ["Part of B 2p lies far down, among the s bands, which pull its lower mark down to −13.6 eV, and can pull its centre too, which comes out at −5.98 eV, so neither is given as a value.", "The highest energy at which Cs 5p holds most of the states is −8.20 eV, and the next band begins 0.80 eV above that."]}, "run_times": {"this_property": ["Our DFT code, r²SCAN+rVV10 single point with density of states (20 atoms, 60 k-points, 400-point k-mesh for the density of states): 71 s on 16 vCPUs (AMD EPYC)."]}}